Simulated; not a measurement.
{"formula": "PbTcO4F", "space_group": "C2/m", "property": "band gap", "method": {"name": "HSE06, without phonons or spin–orbit coupling, but for the values that name the coupling", "program": "dft", "known_error": "In our tests on 25 oxides of early transition metals to which it gave 2 to 4 eV, HSE06 missed the measured gap, mostly an edge of absorption, by 0.4 eV on average, and was usually too wide."}, "notes": ["HSE06's band edges were sought on its k-mesh, at points where the ground state's bands lie at or near their edges, and where its own levels pointed to a narrower gap. So a place that symmetry doesn't fix is usually taken from those bands, and is only rough.", "The change that spin–orbit coupling makes to the gap is from HSE06 made self-consistent with it.", "In our tests on five halides of Tl or Pb, HSE06's gap with the coupling was 0.4 to 1.0 eV narrower than the measured one.", "Coordinates of k are in the reciprocal axes of the conventional cell."], "structure": {"cell": {"a": 9.708, "b": 7.811, "c": 7.28, "beta": 104.67}, "sites": [["Pb", "4i", 0.191, 0, 0.123], ["Tc", "4i", 0.3458, 0, 0.7176], ["O", "4i", 0.2339, 0, 0.4952], ["O", "4i", 0.483, 0, 0.2985], ["O", "8j", 0.1822, 0.3232, 0.1538], ["F", "4i", 0.0296, 0, 0.8288]], "relaxed_in": "r²SCAN+rVV10", "starting_structure": "a calculated one from the Alexandria database"}, "values": {"band_gap_eV": 3.31, "gap_type": "indirect", "valence_top_at": "near k = (0.49, 0, 0.24)", "conduction_bottom_at": "zone-boundary point k = (1, 0, −0.5)", "least_direct_gap_eV": 3.51, "least_direct_gap_at": "near k = (0.59, 0, 0.29)", "band_gap_with_spin_orbit_eV": 3.28, "least_direct_gap_with_spin_orbit_eV": 3.48}, "ground_state": {"method": "r²SCAN+rVV10", "program": "dft", "energy_above_hull_meV_per_atom": 60, "band_gap_eV": 2.57, "band_gap_with_spin_orbit_eV": 2.54, "magnetic_order": "none"}, "run_times": {"this_property": ["HSE06 single point with band energies, 2 runs (14 atoms): 24 s (45 k-points, bands at 7 k-points) and 31 s (18 k-points, bands at 3 k-points) on 16 vCPUs.", "HSE06+SOC single point with band energies (14 atoms, 18 k-points, bands at 3 k-points): 2.5 min on 16 vCPUs (Intel Xeon).", "Together these used 54 vCPU-minutes."]}}